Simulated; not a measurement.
{"formula": "Ca3MgO4", "space_group": "Cmmm", "property": "lattice thermal conductivity", "of": {"temperature_K": 300}, "method": {"name": "the phonons' Boltzmann equation with three-phonon, four-phonon and isotope scattering, and wave-like tunnelling between branches, on forces from r²SCAN", "program": "The DFT code, phono3py 4.13 and FourPhonon 1.3, with our own scripts for the force constants", "known_error": "In our test of r²SCAN near 300 K on 44 crystals that are bonded in three dimensions, it lay typically 13% above single crystals' measured values and 50% above polycrystals', and one in ten was off by a factor of 2."}, "notes": ["Ca and Mg are ordered here on sites with like surroundings, over which a real sample may mix them at random. The conductivity is the ordered model's. Scattering by disorder is left out, so the disordered alloy's may be several times lower, above all where it mixes unlike masses.", "The conductivity is a mean over directions, for the perfect lattice as it is at 0 K, whether or not that survives to this temperature.", "The force constants were fitted to the forces in 140 randomly displaced supercells, with Born charges found by perturbation theory with r²SCAN.", "The strongest bonds set the cubic forces' share, which says little of a loosely held atom.", "The carriers' medians are weighted by the heat that each mode carries, and that of the free path needn't be the product of the other two. These medians follow whichever modes still carry the heat, so more scattering can raise them.", "Branches are counted from the lowest at each wavevector.", "The phonons' mesh has 1,530 wavevectors, and a listed mode's share of the heat is that of all its equivalent wavevectors together. The modes nearest Γ also stand for the longer waves that the mesh misses, so their shares, and those of the lowest frequencies, depend on the mesh. The four-phonon rates are sampled at random, so the lifetime and share of a mode that is scattered mostly that way can be far off.", "Tunnelling between branches is in the conductivity, and is left out of the shares of the heat and of the medians.", "The grains' walls are taken to scatter every phonon. The values by axis within one grain have the bulk crystal's tunnelling.", "An element's sites are numbered in the order in which the structure lists them.", "Wavevectors q are in the reciprocal axes of the conventional cell.", "The remaining notes are on the crystal's structure and ground state.", "The gap in r²SCAN is typically 20 to 30% too narrow, by our tests."], "caution": "Some of these results are doubtful; see the notes after them.", "structure": {"cell": {"a": 6.602, "b": 9.329, "c": 3.302}, "sites": [["Ca", "2a", 0, 0, 0], ["Ca", "4f", 0.25, 0.25, 0.5], ["Mg", "2b", 0.5, 0, 0], ["O", "4h", 0.2641, 0, 0.5], ["O", "4i", 0, 0.2577, 0]], "relaxed_in": "r²SCAN", "starting_structure": "a calculated one from the Alexandria database"}, "values": {"conductivity_W_per_m_K": 7.1, "conductivity_by_axis_W_per_m_K": {"a": 7.4, "b": 6.6, "c": 7.4}, "isotopically_pure_conductivity_W_per_m_K": 7.2, "conductivity_in_100_nm_grains_W_per_m_K": 4.7, "conductivity_by_axis_within_one_100_nm_grain_W_per_m_K": {"a": 4.8, "b": 4.3, "c": 5.0}, "frequency_below_which_heat_is_carried_in_100_nm_grains_cm-1": {"50%": 138, "90%": 342}, "percent_of_heat_by_the_lowest_three_branches_in_100_nm_grains": 58, "lattice_thermal_diffusivity_mm2_per_s": 2.6, "isochoric_heat_capacity_MJ_per_m3_K": 2.7, "heat_carriers": {"median_free_path_nm": 35, "median_speed_km_per_s": 4.8, "median_lifetime_ps": 6.3, "percent_of_heat_capacity_that_carries_half_the_heat": 0.51}, "frequency_below_which_heat_is_carried_cm-1": {"50%": 93, "90%": 316}, "percent_of_heat_by_frequency_cm-1": {"0 to 50": 27, "50 to 100": 25, "100 to 150": 18, "150 to 200": 9, "200 to 250": 5, "250 to 300": 5, "300 to 350": 6, "350 to 400": 2, "over 400": 3}, "percent_of_heat_by_branch": {"1": 12, "2": 49, "3": 11, "4": 3, "5": 3, "6": 1, "7 to 24": 20}, "modes_that_carry_the_most_heat": [{"branch": 2, "at": "q = (1/9, 0, 0)", "equivalent_wavevectors": 2, "frequency_cm-1": 29, "speed_km_per_s": 5.1, "lifetime_ps": 170, "percent_of_heat": 5.5}, {"branch": 2, "at": "q = (0, 0, 1/17)", "equivalent_wavevectors": 2, "frequency_cm-1": 30, "speed_km_per_s": 5.1, "lifetime_ps": 130, "percent_of_heat": 4.6}, {"branch": 2, "at": "q = (0, 1/5, 0)", "equivalent_wavevectors": 2, "frequency_cm-1": 36, "speed_km_per_s": 5.0, "lifetime_ps": 100, "percent_of_heat": 4.5}, {"branch": 2, "at": "q = (1/9, 1/5, 1/17)", "equivalent_wavevectors": 8, "frequency_cm-1": 55, "speed_km_per_s": 5.0, "lifetime_ps": 25, "percent_of_heat": 3.0}, {"branch": 2, "at": "q = (1/9, 0, 1/17)", "equivalent_wavevectors": 4, "frequency_cm-1": 41, "speed_km_per_s": 5.0, "lifetime_ps": 51, "percent_of_heat": 3.0}, {"branch": 1, "at": "q = (0, 1/5, 0)", "equivalent_wavevectors": 2, "frequency_cm-1": 36, "speed_km_per_s": 4.9, "lifetime_ps": 68, "percent_of_heat": 2.9}, {"branch": 1, "at": "q = (1/9, 0, 1/17)", "equivalent_wavevectors": 4, "frequency_cm-1": 41, "speed_km_per_s": 5.0, "lifetime_ps": 43, "percent_of_heat": 2.5}, {"branch": 2, "at": "q = (2/9, 0, 1/17)", "equivalent_wavevectors": 4, "frequency_cm-1": 64, "speed_km_per_s": 4.9, "lifetime_ps": 37, "percent_of_heat": 1.7}], "heat_capacity_weighted_anharmonic_linewidth_percent_of_frequency": 3.7, "that_linewidth_without_four_phonon_scattering_percent": 2.1, "cubic_forces_at_classical_thermal_displacements_percent_of_harmonic": 13, "four_phonon_percent_of_heat_carrying_phonons_scattering": 24, "tunnelling_percent_of_conductivity": 8}, "ground_state": {"method": "r²SCAN", "program": "dft", "energy_above_hull_meV_per_atom": 85, "magnetic_order": "none"}, "notes_on_the_results": {"notes": ["The conductivity would be 47% higher without four-phonon scattering, and unchanged in the relaxation-time approximation. The rise without four-phonon scattering is more than those collisions' share suggests, partly since it rests on modes with little other scattering, which are sampled coarsely.", "Our own correction for the longest sound waves, which phono3py's mesh samples poorly, gives 12% of the conductivity.", "Tunnelling isn't calculated again for the mean values without four-phonon scattering, with one isotope of each element and in grains, but is held at 0.56 W/(m K).", "By the fitted force constants, the lowest optical mode at Γ is 134 cm⁻¹, moving the atoms mostly along c, with 63% of its kinetic energy on Mg, 23% on Ca (22% on Ca1) and 14% on O (14% on O1); and the lowest mode of the waves that double the cell, at q = (1/2, 1/2, 0), is 120 cm⁻¹, moving the atoms mostly along c, with 70% of its kinetic energy on Ca (50% on Ca1 and 20% on Ca2) and 30% on O (27% on O1).", "A separate calculation of its harmonic spectrum, by frozen waves, found no imaginary mode at its own wavevectors."]}, "run_times": {"this_property": ["Drawing of randomly displaced supercells: 2 s on 4 vCPUs (Intel Xeon).", "r²SCAN single point, 144 runs: from 7 s (24 atoms, 2×2×2 k-mesh) to 29 s (40 atoms, 12 k-points) on 4 vCPUs (AMD EPYC), summing to 36 min.", "r²SCAN DFPT permittivity and Born charges with their ground state (8 atoms, 96 k-points, further k-points of its own for the field's response): 13 s on 4 vCPUs (AMD EPYC).", "phono3py and FourPhonon, phonon Boltzmann transport with three-phonon scattering and randomly sampled four-phonon processes, after a fit of force constants to given forces (8 atoms, 1,530 three-phonon q-points): 4.1 min on 16 vCPUs (AMD EPYC).", "Together these used 3.5 vCPU-hours."]}}